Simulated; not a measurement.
{"formula": "Ca2Pt3ZnGe4", "space_group": "P-4m2", "property": "electric field gradients and quadrupole couplings", "method": {"name": "r²SCAN", "program": "dft", "known_error": "In our tests on 74 crystals, 83 quadrupole couplings of various elements lay typically 10% from the measured ones, and within 25% four times in five, though small ones can be far off."}, "notes": ["Spin–orbit coupling is left out, which can move the gradients at and beside Pt. In our tests it moved some heavy elements' by next to nothing, and Bi's in Bi₂Se₃ by over half."], "caution": "Some of these results are doubtful; see the notes after them.", "values": {"sites": null}, "structure": {"cell": {"a": 4.27, "c": 10.312}, "sites": [["Ca", "2g", 0, 0.5, 0.2485], ["Pt", "1a", 0, 0, 0], ["Pt", "2g", 0, 0.5, 0.6252], ["Zn", "1b", 0.5, 0.5, 0], ["Ge", "1c", 0.5, 0.5, 0.5], ["Ge", "1d", 0, 0, 0.5], ["Ge", "2g", 0, 0.5, 0.8637]], "relaxed_in": "r²SCAN", "starting_structure": "a calculated one from the Alexandria database"}, "ground_state": {"method": "r²SCAN", "program": "dft", "energy_above_hull_meV_per_atom": 26, "magnetic_order": "none"}, "notes_on_the_results": {"notes": ["The gradients are for atoms at rest. Vzz is the tensor's principal value of largest size, in 10²¹ V/m², and η its asymmetry. A site's number counts its element's sites in the structure's order. None is given as a value, since a gradient at Pt didn't settle.", "The gradient at Pt1 didn't settle, since its Vzz of about −1.05 changes by 0.62 on a coarser mesh of k-points.", "At Pt2, Vzz = −6.03 along c (towards a neighbouring Ge) and η = 0.33.", "By Löwdin's projections, Pt2's d orbitals hold 8.98 electrons, and dxy + dx²−y² − (dxz + dyz)/2 − dz² is −0.05, with z along the axis of Vzz. These counts move charge from anions to cations, so they compare only between sites with like neighbours, and to about 0.03 electron. A positive imbalance makes Vzz more positive, but uneven p orbitals, which aren't counted, often outweigh it.", "Vzz at other sites: Ca +1.07, Zn −1.09, Ge1 −5.78, Ge2 −5.42, Ge3 −0.08.", "At another element's site that isn't called unsure, a coarser mesh of k-points may change the gradient by up to a quarter, or by 0.04 × 10²¹ V/m² where it is small."]}, "run_times": {"this_property": ["r²SCAN single point with electric field gradients (10 atoms, 2,250 k-points, 800 eV cutoff): 83 s on 16 vCPUs (AMD EPYC).", "r²SCAN single point with electric field gradients (10 atoms, 968 k-points, 800 eV cutoff): 79 s on 4 vCPUs (AMD EPYC).", "r²SCAN single point (10 atoms, 486 k-points): 44 s on 4 vCPUs (AMD EPYC).", "Together these used 30 vCPU-minutes."]}}